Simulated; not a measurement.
{"formula": "CuP15", "space_group": "P-1", "property": "refractive index and optical absorption", "method": {"name": "r²SCAN+rVV10 by independent particles, moved to HSE06's gap, without excitons, local fields, phonons or spin–orbit coupling", "program": "dft", "known_error": "In our tests on 54 crystals with direct gaps over 1.2 eV, it missed the refractive index measured below the gap by 3% on average, while Abbe numbers were about a quarter too high, and absorption near the edge was often only half the measured."}, "notes": ["Local fields would lower the index and the absorption most for light polarised perpendicular to its layers. In our tests on four layered semiconductors, that index less the one within the layers was 0.2 to 0.6 too high, so a large birefringence may be half the real one, and a small one many times too small or of the wrong sign.", "The onsets share the error of HSE06's gap. In our tests on 80 compounds of Cu or Ag, HSE06 missed the measured gap by 0.35 eV on average, and was usually too narrow.", "Coordinates of k are in the reciprocal axes of the conventional cell.", "The remaining notes are on the crystal's structure and ground state.", "The gap in r²SCAN+rVV10 is typically 20 to 30% too narrow, by our tests."], "structure": {"cell": {"a": 6.981, "b": 8.866, "c": 10.96, "alpha": 101.86, "beta": 97.26, "gamma": 105.4}, "sites": [["Cu", "2i", 0.129, 0.2741, 0.4928], ["P", "2i", 0.0593, 0.4493, 0.2167], ["P", "2i", 0.0404, 0.8353, 0.3623], ["P", "2i", 0.1047, 0.658, 0.6455], ["P", "2i", 0.111, 0.2277, 0.841], ["P", "2i", 0.161, 0.837, 0.0756], ["P", "2i", 0.1881, 0.0902, 0.1617], ["P", "2i", 0.1862, 0.4904, 0.8987], ["P", "2i", 0.2466, 0.6822, 0.3429], ["P", "2i", 0.2557, 0.0893, 0.3668], ["P", "2i", 0.2947, 0.8848, 0.7806], ["P", "2i", 0.3278, 0.5299, 0.6034], ["P", "2i", 0.4063, 0.7825, 0.205], ["P", "2i", 0.4457, 0.5481, 0.8], ["P", "2i", 0.4755, 0.1925, 0.1055], ["P", "2i", 0.4592, 0.9913, 0.6473]], "relaxed_in": "r²SCAN+rVV10", "starting_structure": "a guess, made by putting other elements into another crystal's structure, and relaxing or resizing it with learned potentials"}, "values": {"refractive_index_at_long_wavelengths": 3.31, "electronic_permittivity": 10.9, "refractive_index_at_589_nm": 4.03, "refractive_index_at_589_nm_by_polarisation": {"at 43° from a": 3.6, "at 35° from c": 4.06, "at 33° from b": 4.39}, "birefringence_at_long_wavelengths": 0.365, "birefringence_at_589_nm": 0.79, "abbe_number": null, "onset_of_direct_absorption_at_1_per_μm_eV": 1.9, "onset_above_band_gap_eV": 0.11, "onset_of_direct_absorption_at_10_per_μm_eV": 2.12, "direct_absorption_at_589_nm_per_μm": 9.3, "efficiency_of_an_ideal_solar_cell_0.5_μm_thick_by_direct_absorption_percent": 23.2}, "ground_state": {"method": "r²SCAN+rVV10", "program": "dft", "energy_above_hull_meV_per_atom": 30, "magnetic_order": "none"}, "notes_on_the_results": {"notes": ["Every transition is moved up by 0.49 eV, which makes the least direct gap 1.89 eV, as in HSE06. The band gap in HSE06 is 1.79 eV, and without phonons nothing is absorbed between the two.", "The transition across r²SCAN+rVV10's least direct gap, at a point near k = (0.11, 0.34, −0.56), is weak: its Kane energy 2|p|²/m is 0.22 eV, as a mean over polarisations. The first transition at that point whose mean Kane energy is 1 eV or more lies 1.38 eV higher.", "The polarisations' onsets lie close together: their spread, from where one reaches 1 per μm to where all do, is 0.04 eV.", "Up to 9 eV, the mean ε₂, smoothed, has a peak of 16 at 5.6 eV.", "Light of 589 nm lies above the direct gap, so the index there is the real part of a complex one, which we haven't tested and which can change fast with the wavelength. The mean index doesn't rise from 656 nm to 486, where it is 3.99 and 3.92, so it has no Abbe number.", "Sunlight (AM1.5G) offers 19.9 mA/cm² above the band gap of 1.79 eV, of which a film 500 nm thick on a mirror, with no reflection at its front, absorbs 17.0 by direct transitions. With only the radiative loss of a perfect absorber with that gap, a film's efficiency would be 23.2%."]}, "run_times": {"this_property": ["HSE06 single point with band energies (32 atoms, 16 k-points, bands at 10 k-points): 43 s on 32 vCPUs (AMD EPYC).", "r²SCAN+rVV10 single point with independent-particle optics, 2 runs (32 atoms, 30 k-points): 30 s (1 k-point for the optics, 45 empty bands) and 6.0 min (121 empty bands) on 16 vCPUs (AMD EPYC).", "Together these used 2.1 vCPU-hours."]}}